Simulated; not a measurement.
{"formula": "Sr2ScPt4Si3", "space_group": "P-4m2", "property": "orbital make-up of the electronic states", "method": {"name": "r²SCAN, with Löwdin's projections of the states", "program": "our DFT code", "known_error": "In our tests on 61 crystals, our DFT code and VASP agreed within 0.05 eV on a centre and 1 point on a share nine times in ten, but another choice of orbitals often changes a share by 10 to 60% of itself, and typically moves a centre by 0.1 eV, or by 0.3 for an early metal's d and 0.7 for a metal's p."}, "notes": ["Our DFT code projects the states on free atoms' orbitals, made orthogonal by Löwdin's method, and our own script averages over energy, so counts and shares are approximate.", "A shell's centre is the mean energy of the middle 80% of its filled states, over all its element's atoms, and its marks are the means around their 10% and 90% points. Its count includes its share of the bonds, so a formally empty shell has one too.", "Energies are from the Fermi level, and states are counted down to −12 eV, or −17 for Sc 3d and Si 3p. A shell may have gaps between its marks, so its centre is a mean and needn't be a level. Weight in a distant band can pull a mark far out, and the centre too.", "Densities of states are of both spins, and are converged to about 5%, except beside narrow peaks and in dips. Those at the Fermi level are averaged over about 0.1 eV, so beside a steep edge they take in its tail.", "The rest of the states lies in shells that aren't named, such as most elements' outer s, or in no orbital, as between the atoms. Most metals' empty p shells aren't projected on, so their neighbours' counts and shares take in part of that weight.", "The empty d shell of Sr is projected on for the shares, and not for the counts.", "The d shells of Sr and Sc are wide enough to take in part of the neighbours' states, so their weight in the filled states and at the Fermi level can be too high.", "These states are calculated without spin–orbit coupling, which would split Pt 5d."], "values": {"filled_shells": {"Sc 3d": {"electrons_per_atom": 1.9, "centre_eV": -2.72, "lower_mark_eV": -5.6, "upper_mark_eV": -0.3}, "Pt 5d": {"electrons_per_atom": 9.1, "centre_eV": -3.99, "lower_mark_eV": -5.7, "upper_mark_eV": -2.3}, "Si 3p": {"electrons_per_atom": 3.1, "centre_eV": -3.66, "lower_mark_eV": -6.2, "upper_mark_eV": -0.5}}, "states_at_the_fermi_level_per_eV_per_atom": 0.4, "mean_states_per_eV_per_atom_in_ranges_from_the_fermi_level": {"−1.5 to 0 eV": 0.46, "−0.3 to 0 eV": 0.48, "0 to 0.3 eV": 0.44, "0 to 1.5 eV": 0.46}, "shares_at_the_fermi_level_percent": {"Si 3p": 29, "Pt 5d": 24, "Sr 4d": 17, "Sc 3d": 13, "the rest": 17}, "states_at_the_fermi_level_per_eV_per_atom_of_its_element": {"Sr 4d": 0.34, "Sc 3d": 0.51, "Pt 5d": 0.24, "Si 3p": 0.39}}, "structure": {"cell": {"a": 4.294, "c": 10.447}, "sites": [["Sr", "2g", 0, 0.5, 0.2596], ["Sc", "1a", 0, 0, 0], ["Pt", "1c", 0.5, 0.5, 0.5], ["Pt", "1d", 0, 0, 0.5], ["Pt", "2g", 0, 0.5, 0.8526], ["Si", "1b", 0.5, 0.5, 0], ["Si", "2g", 0, 0.5, 0.6198]], "relaxed_in": "r²SCAN", "starting_structure": "a calculated one from the Alexandria database"}, "ground_state": {"method": "r²SCAN", "program": "our DFT code", "energy_above_hull_meV_per_atom": 117, "magnetic_order": "none"}, "notes_on_the_results": {"notes": ["Within 1.5 eV of the Fermi level the density of states, per eV and atom and averaged over about 0.1 eV, is highest (0.69) at −0.35 eV. It stays above half of that from −1.08 to +1.18 eV. Within 1.5 eV of the Fermi level it is lowest (0.27) at −1.45 eV."]}, "run_times": {"this_property": ["Our DFT code, r²SCAN single point with density of states, 2 runs (10 atoms, 256 k-points, 1,575-point k-mesh for the density of states): 22 to 41 s each on 16 vCPUs.", "Of these, the runs added for the analysis of the shells (methods run: r²SCAN) used 5.9 vCPU-minutes.", "Of these, the runs added for the analysis of the Fermi level (methods run: r²SCAN) used 11 vCPU-minutes.", "A calculation may also rest on runs that weren't added for it."]}}